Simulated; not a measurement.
{"formula": "FeAsSe", "space_group": "Pmn2_1", "property": "altermagnetism and spin splitting", "method": {"name": "r²SCAN", "program": "The DFT code and BoltzTraP2 26.3.1", "known_error": "Its classing of a given order agreed with a second analysis for all 137 antiferromagnets in our tests, and r²SCAN overstated the largest splitting by 40% in the one metal that we set against photoemission (Yang et al., arXiv:2405.12575)."}, "notes": ["The remaining notes are on the crystal's structure and ground state.", "r²SCAN can give a metal moments that are too large, or that the real one lacks, and can choose the wrong order."], "structure": {"cell": {"a": 3.347, "b": 4.972, "c": 5.864}, "sites": [["Fe", "2a", 0, 0.2498, 0], ["As", "2a", 0, 0.4503, 0.3606], ["Se", "2a", 0, 0.0604, 0.6282]], "relaxed_in": "r²SCAN", "starting_structure": "a calculated one from the Open Quantum Materials Database"}, "values": {"is_altermagnet": true, "largest_spin_moment_within_a_sphere_μB": 1.16, "wave_type": "d", "mean_splitting_in_the_top_1_eV_of_filled_states_eV": 0.073, "mean_splitting_in_the_bottom_1_eV_of_empty_states_eV": 0.071, "largest_splitting_in_those_filled_states_eV": 0.439, "largest_spin_polarisation_of_a_current_percent": 9, "is_clearly_below_other_sorts_of_order": null, "best_other_order_less_best_altermagnet_meV_per_magnetic_atom": 7.3}, "ground_state": {"method": "r²SCAN", "program": "dft", "energy_above_hull_meV_per_atom": 53, "magnetic_order": "antiferromagnetic"}, "notes_on_the_results": {"notes": ["In the calculated order, spins are parallel out to 3.35 Å, and opposed in all of the Fe–Fe pairs at 4.19 Å and in none at 4.97 Å. The real crystal's pattern can be another.", "It is an altermagnet, of d-wave type. No translation or inversion takes one spin's atoms to the other's, but a twofold screw rotation does. So the two spins' bands are split, with a sign that changes across two surfaces through Γ. Of the orders that were searched, the best that isn't an altermagnet lies 7.3 meV per Fe higher. That compares the best order of each sort on the structure and k-points of the search's rougher runs, and so leaves out what each gains by relaxing. An order that alternates from cell to cell is no altermagnet. For each of the 7 distinct ways to double the cell, the one that is most like this order was also run, with no atom moved from this order's own relaxed structure. The lowest of those, which alternates across the (001) planes, lies 7.6 meV per Fe higher. The energy that is given for the best other order counts the lowest of the doubled cells too.", "The splittings leave out spin–orbit coupling, and are between each band and the same band of the other spin at its k-point. A mean splitting is over a mesh of 1,009 k-points that is skewed to keep off the planes where symmetry allows no splitting. The largest splitting found in the top 1 eV of the filled states is 0.44 eV, between −0.75 and −0.32 eV from the Fermi level, at a point near k = (0.13, 0.28, 0.27). Bands are paired in order of energy, which understates a splitting where they cross. By BoltzTraP2, at 300 K and with one relaxation time for both spins, a current is polarised by up to 9%, one way roughly along [0 3 2] and the other way roughly along [0 3 −2]. Here k is in the reciprocal axes of the conventional cell."]}, "run_times": {"this_property": ["r²SCAN single point with band energies (6 atoms, 840 k-points, bands at 504 k-points, spin-polarised): 50 s on 16 vCPUs (Intel Xeon).", "BoltzTraP2, band interpolation and Boltzmann transport for one spin (6 atoms, 4 bands, 2,058 irreducible k-points): 33 s on 16 vCPUs (AMD EPYC).", "r²SCAN single point, 2 runs (spin-polarised): 39 s (6 atoms, 384 k-points) and 40 s (12 atoms, 192 k-points) on 4 vCPUs (Intel Xeon).", "r²SCAN single point, 6 runs (12 atoms, 192 k-points, spin-polarised): 12 to 21 s each on 16 vCPUs, summing to 1.7 min.", "Together these used 55 vCPU-minutes."]}}